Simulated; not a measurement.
{"formula": "C7H10N2O", "space_group": "Pca2_1", "property": "relaxed structure and formation energy", "method": {"name": "r²SCAN+rVV10", "program": "dft", "known_error": "On molecular and organic crystals with hydrogen in our tests, none with a Hubbard U, it put 14 formation energies 0.1 eV per atom below their measured enthalpies, and made volumes 5% too small, on average. Its competing phases and elements may have used any of our builds. Put on one zero, their energies agreed within 0.13 meV per atom in nine of ten, but about one magnetic run in fifty ended in another state."}, "notes": ["The hull is built from a list of measured and predicted phases of these elements, in the same method. Most of those were relaxed by a learned potential and then loosely by DFT, which in a few left the potential's cell as it was.", "The formation energy leaves out zero-point energy, which matters with so much hydrogen, and in our tests those of compounds rich in N–H bonds lay 0.06 to 0.19 eV per atom below their measured enthalpies.", "The cohesive energy is relative to free atoms, and not to free molecules.", "An organic compound can lie far above the hull and still keep, since its bonds change only over high barriers.", "The groups are judged by their atoms' distances, and leave out bonds to metals.", "A label such as C1 counts that element's sites, in the structure's order.", "The formation energy is relative to graphite, H₂ molecules, O₂ molecules and N₂ molecules.", "Our list of phases has no other structure of this formula, so none was compared.", "In a crystal of molecules, the gap in r²SCAN+rVV10 was typically 35 to 45% narrower than by G₀W₀ in our tests."], "structure": {"cell": {"a": 8.688, "b": 8.95, "c": 8.445}, "sites": [["C", "4a", -0.0024, 0.114, 0], ["C", "4a", 0.0591, 0.5679, 0.0982], ["C", "4a", 0.0865, 0.0354, 0.8933], ["C", "4a", 0.1283, 0.3346, 0.9565], ["C", "4a", 0.1447, 0.7102, 0.1408], ["C", "4a", 0.2045, 0.1129, 0.8156], ["C", "4a", 0.2257, 0.2622, 0.8461], ["H", "4a", 0.0544, 0.4037, 0.5492], ["H", "4a", 0.0375, 0.5029, 0.2056], ["H", "4a", 0.0953, 0.9409, 0.5632], ["H", "4a", 0.0649, 0.9184, 0.87], ["H", "4a", 0.0676, 0.7838, 0.2066], ["H", "4a", 0.1315, 0.6859, 0.6643], ["H", "4a", 0.1786, 0.7675, 0.0317], ["H", "4a", 0.206, 0.5419, 0.9037], ["H", "4a", 0.1845, 0.3252, 0.2874], ["H", "4a", 0.221, 0.0562, 0.2317], ["O", "4a", 0.2228, 0.6823, 0.735], ["N", "4a", 0.016, 0.2599, 0.0328], ["N", "4a", 0.1511, 0.4811, 0.9889]], "relaxed_in": "r²SCAN+rVV10", "before_relaxation": {"source": "a measured one from the Crystallography Open Database", "space_group": "Pca2_1", "cell": {"a": 8.841, "b": 9.053, "c": 8.63}, "sites": [["C", "4a", 0.003, 0.1179, 0], ["C", "4a", 0.0617, 0.5671, 0.0961], ["C", "4a", 0.0886, 0.041, 0.8951], ["C", "4a", 0.1282, 0.3363, 0.9554], ["C", "4a", 0.1454, 0.7072, 0.1394], ["C", "4a", 0.2021, 0.118, 0.8165], ["C", "4a", 0.2223, 0.2664, 0.8456], ["H", "4a", 0.035, 0.408, 0.55], ["H", "4a", 0.043, 0.5087, 0.1884], ["H", "4a", 0.072, 0.9336, 0.553], ["H", "4a", 0.0719, 0.9411, 0.8768], ["H", "4a", 0.078, 0.7715, 0.1969], ["H", "4a", 0.1355, 0.6832, 0.6584], ["H", "4a", 0.1752, 0.7586, 0.0455], ["H", "4a", 0.2014, 0.543, 0.9043], ["H", "4a", 0.2032, 0.3196, 0.2938], ["H", "4a", 0.2366, 0.0696, 0.2452], ["O", "4a", 0.2234, 0.6784, 0.7305], ["N", "4a", 0.0196, 0.2633, 0.0321], ["N", "4a", 0.1515, 0.4824, 0.9868]]}}, "values": {"formation_energy_eV_per_atom": -0.178, "energy_above_hull_meV_per_atom": 163, "cohesive_energy_eV_per_atom": 4.67, "band_gap_eV": 3.12, "gap_is_direct": true, "least_direct_gap_eV": 3.12, "density_g_per_cm3": 1.4, "volume_Å3_per_atom": 8.21, "magnetic_order": "none", "covalent_groups_of_non_metals_per_formula_unit": {"C7H10N2O": 1}, "dimensions_of_bonding": 0, "is_polar": true, "nearest_neighbours_Å": {"H–O": 0.99, "H–N": 1.02, "C–H": 1.08, "C–N": 1.34}, "neighbours": {"C1": "1 H at 1.09 Å, 1 N at 1.34 Å and 1 C at 1.38 Å (N–C–C 124°)", "C2": "2 H at 1.09 and 1.10 Å (106° apart), 1 N at 1.45 Å and 1 C at 1.52 Å (N–C–C 109°)", "C3, C6 and C7": "1 H at 1.08 to 1.09 Å and 2 C at 1.37 to 1.42 Å (C–C–C 118 to 119°)", "C4": "2 N at 1.35 Å and 1 C at 1.42 Å", "C5": "2 H at 1.09 Å (108° apart), 1 O at 1.42 Å and 1 C at 1.52 Å (O–C–C 112°)", "H1, H2, H3, H4, H5, H7, H9 and H10": "1 C at 1.08 to 1.10 Å", "H6": "1 O at 0.99 Å, facing 1 N at 1.76 Å (O–H···N 165°)", "H8": "1 N at 1.02 Å, facing 1 O at 1.90 Å (N–H···O 156°)", "O": "1 H at 0.99 Å and 1 C at 1.42 Å", "N1": "2 C at 1.34 and 1.35 Å (118° apart)", "N2": "1 H at 1.02 Å and 2 C at 1.35 and 1.45 Å (C–N–C 125°)"}, "lowest_mixture_of_other_formulas": [{"formula": "NH3·H2O", "space_group": "Pbca", "share_of_atoms": 0.35, "formation_energy_eV_per_atom": -0.675}, {"formula": "C", "share_of_atoms": 0.325}, {"formula": "NH3", "space_group": "P2_13", "share_of_atoms": 0.2, "formation_energy_eV_per_atom": -0.365, "structure_is_from": "the Materials Project"}, {"formula": "CH4", "space_group": "I-43m", "share_of_atoms": 0.125, "formation_energy_eV_per_atom": -0.258, "structure_is_from": "the Materials Project"}], "energy_above_that_mixture_meV_per_atom": 163}, "measured": ["Measured at 100 K: a = 8.841 Å, b = 9.053 Å and c = 8.630 Å (Chmielewski et al., New Journal of Chemistry, 2012; COD 7052830). The relaxed volume is 4.9% smaller. In the measured cell, the relaxed fractional coordinates put every atom but H within 0.06 Å of its measured place, and every H within 0.24 Å. A measured place of H is often rough, above all where it was found with X-rays, which hardly see H and put it too near the atom that it is bonded to."], "notes_on_the_results": {"notes": ["DFT reaches this structure both by itself and after a learned potential has taken the relaxation's first steps. No distortion of lower symmetry was looked for, except any that an order of spins or orbitals brings, so the crystal may be unstable against one.", "The strongest bonds, judged by their lengths, form separate C₇H₁₀ON₂ groups, and the shortest contact between those is H–N at 1.76 Å. Between atoms other than H it is O–N at 2.74 Å.", "No moments survive from a start with parallel spins.", "The band gap is direct, at the zone-boundary point k = (0, 0.5, 0). Here k is in the reciprocal axes of the conventional cell."]}, "run_times": {"relaxation_and_ground_state": ["The learned potential PET-MAD, first guess at the structure, which DFT may not use (80 atoms): 50 s on 4 vCPUs (AMD EPYC).", "r²SCAN+rVV10 single point, 2 runs (80 atoms, 3×3×3 k-mesh, spin-polarised): 20 to 21 s each on 16 vCPUs (AMD EPYC).", "r²SCAN+rVV10 relaxation, 4 runs (80 atoms): from 21 s (3×3×3 k-mesh, 5 steps) to 54 s (3×3×3 k-mesh, 12 steps) on 16 vCPUs (AMD EPYC), summing to 2.3 min.", "r²SCAN+rVV10 single point with band energies, 3 runs (80 atoms, 3×3×3 k-mesh): from 22 s (bands at 10 k-points) to 27 s (bands at 22 k-points) on 16 vCPUs, summing to 76 s.", "Together these used 72 vCPU-minutes."]}}